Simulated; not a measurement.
{"formula": "Ca3PbO", "space_group": "Pm-3m", "property": "surface energy and band edges", "of": {"face": "(1 1 1)", "terminations": ["Ca3Pb, with O at 1.40 Å beneath it as cut", "O, with Ca3Pb at 1.40 Å beneath it as cut"]}, "method": {"name": "r²SCAN on a slab", "program": "dft"}, "notes": ["The cut breaks 14.8 Ca–Pb (3.42 Å) and 7.4 Ca–O (2.42 Å) bonds per nm², for the two new faces together.", "The slab's two sides differ, so its energy and stress are their means, and any pair of numbers is in the order of the terminations.", "The slab is bare and stoichiometric. A learned potential (PET-OMat) chose its cut.", "The values leave out spin–orbit coupling.", "The remaining notes are on the crystal's structure and ground state.", "Without spin–orbit coupling, the gap in r²SCAN of a compound of Pb, Bi or Po can be far wider than the real one, as it is in PbTe and Bi₂Te₃.", "With spin–orbit coupling a gap in r²SCAN is usually too narrow, so it needn't be nearer the real one than the gap without."], "caution": "Some of these results are doubtful; see the notes after them.", "values": {"mean_surface_energy_J_per_m2": null, "ionisation_energy_eV": null, "electron_affinity_eV": null}, "structure": {"cell": {"a": 4.837}, "sites": [["Ca", "3c", 0, 0.5, 0.5], ["Pb", "1a", 0, 0, 0], ["O", "1b", 0.5, 0.5, 0.5]], "relaxed_in": "r²SCAN", "starting_structure": "a measured one from the Crystallography Open Database", "slab": {"atoms": 40, "thickness_A": 22.3, "surface_cell": {"a": 6.84, "b": 6.84, "gamma": 60.0}}}, "ground_state": {"method": "r²SCAN", "program": "dft", "energy_above_hull_meV_per_atom": 0, "magnetic_order": "none"}, "notes_on_the_results": {"notes": ["Those differ slightly, which adds to the error of any difference between the runs, and can by itself fail a check.", "As cut, the slab seems to have an electric field inside, from a polar cut or from charge that passes between its sides, and it wasn't relaxed. Another termination of this face needn't have one. Such a field tilts a slab's levels, and makes its energy depend on its thickness. So its figures are unreliable, and none is given as a value."], "on_the_method": {"known_error": "None applies, since it gives no value."}}, "run_times": {"this_property": ["The learned potential PET-OMat, first guess at the structure, which DFT may not use (5 atoms): 8 s on 4 vCPUs (AMD EPYC).", "The learned potential PET-OMat, screening and relaxations of candidate slabs, 3 runs (at most 128 atoms): from 34 s (1 face) to 1.9 min (7 faces) on 16 vCPUs (AMD EPYC), summing to 3.1 min.", "r²SCAN single point, 8 runs: from 8 s (5 atoms, 252 k-points) to 67 s (25 atoms, 36 k-points, cell with vacuum) on 4 vCPUs (Intel Xeon), summing to 4.0 min.", "r²SCAN single point, 9 runs: from 14 s (10 atoms, 1,008 k-points) to 56 s (80 atoms, 15 k-points, cell with vacuum) on 16 vCPUs, summing to 4.0 min.", "r²SCAN relaxation in a fixed cell, 7 runs (cell with vacuum): from 36 s (30 atoms, 15 k-points, 5 steps) to 97 s (50 atoms, 32 k-points, 6 steps) on 16 vCPUs, summing to 6.2 min.", "r²SCAN single point, 2 runs (72 k-points, cell with vacuum): 72 s (30 atoms) and 7.2 min (50 atoms) on 16 vCPUs.", "r²SCAN single point (30 atoms, 15 k-points, cell with vacuum): 3.5 min on 4 vCPUs (Intel Xeon).", "HSE06 single point (5 atoms, 128 k-points): 9 s on 16 vCPUs (AMD EPYC).", "HSE06 single point with band energies (5 atoms, 128 k-points, bands at 2 k-points): 13 s on 16 vCPUs (AMD EPYC).", "r²SCAN single point with band energies, 2 runs (5 atoms, bands at 1 k-point): 6 s (128 k-points) and 7 s (256 k-points) on 4 vCPUs (Intel Xeon).", "r²SCAN single point with band energies, 2 runs (cell with vacuum): 45 s (35 atoms, 30 k-points, bands at 22 k-points) and 2.2 min (80 atoms, 15 k-points, bands at 14 k-points) on 16 vCPUs (AMD EPYC).", "HSE06 single point (30 atoms, 15 k-points, cell with vacuum): 17 min on 16 vCPUs (AMD EPYC).", "HSE06 single point, 2 runs (cell with vacuum): 42 s (25 atoms, 12 k-points) and 3.4 min (60 atoms, 6 k-points) on 16 vCPUs (AMD EPYC).", "Together these used 13 vCPU-hours.", "These runs were for 5 cuts of its faces together."]}}